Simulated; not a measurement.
{"formula": "PdO2", "space_group": "R-3m", "property": "lattice thermal conductivity", "of": {"temperature_K": 300}, "method": {"name": "the phonons' Boltzmann equation with three-phonon, four-phonon and isotope scattering, and wave-like tunnelling between branches, on forces from r²SCAN+rVV10", "program": "The DFT code, phono3py 4.13 and FourPhonon 1.3, with our own scripts for the force constants", "known_error": "In our test of r²SCAN+rVV10 near 300 K on 14 crystals of layers or chains, and none of molecules, it was typically a factor of 1.4 from the measured value, and mostly too high."}, "notes": ["The conductivity is a mean over directions, for the perfect lattice as it is at 0 K, whether or not that survives to this temperature.", "The force constants were fitted to the forces in 96 randomly displaced supercells, with Born charges found by perturbation theory with r²SCAN.", "Across weak bonds the value is the least sure: in three layered crystals, other random supercells moved it by 11 to 24%, and the ratio of the best direction to the worst by up to 37%.", "The strongest bonds set the cubic forces' share, which says little of a loosely held atom.", "The carriers' medians are weighted by the heat that each mode carries, and that of the free path needn't be the product of the other two. These medians follow whichever modes still carry the heat, so more scattering can raise them.", "The carriers' speed along a direction is only its part that way, and the figures that name no direction are of the mean.", "Branches are counted from the lowest at each wavevector.", "The phonons' mesh has 5,415 wavevectors, and a listed mode's share of the heat is that of all its equivalent wavevectors together. The modes nearest Γ also stand for the longer waves that the mesh misses, so their shares, and those of the lowest frequencies, depend on the mesh.", "The grains' walls are taken to scatter every phonon. The values by axis within one grain include tunnelling.", "Wavevectors q are in the reciprocal axes of the conventional cell.", "The remaining notes are on the crystal's structure and ground state.", "In our tests on compounds of Rh, Ir, Pd, Pt or Au with oxygen or a halogen, the gap in r²SCAN+rVV10 was typically 30 to 50% narrower than HSE06's, which may itself be too wide."], "caution": "The crystal's structure or ground state is in some doubt; see the notes after the results.", "values": {"conductivity_W_per_m_K": 200, "conductivity_by_axis_W_per_m_K": {"a": 300, "b": 300, "c": 6.5}, "isotopically_pure_conductivity_W_per_m_K": 250, "conductivity_in_100_nm_grains_W_per_m_K": 69, "conductivity_by_axis_within_one_100_nm_grain_W_per_m_K": {"a": 100, "b": 100, "c": 2.7}, "frequency_below_which_heat_is_carried_in_100_nm_grains_cm-1": {"50%": 162, "90%": 302}, "percent_of_heat_by_the_lowest_three_branches_in_100_nm_grains": 93, "lattice_thermal_diffusivity_mm2_per_s": 80, "isochoric_heat_capacity_MJ_per_m3_K": 2.56, "heat_carriers": {"median_free_path_nm": 230, "median_speed_km_per_s": 4.6, "median_lifetime_ps": 33, "percent_of_heat_capacity_that_carries_half_the_heat": 5.8}, "heat_carriers_along_the_best_direction": {"median_speed_km_per_s": 4.1, "median_lifetime_ps": 33, "percent_of_heat_capacity_that_carries_half_the_heat": 3.8}, "heat_carriers_along_the_worst_direction": {"median_speed_km_per_s": 1.1, "median_lifetime_ps": 44, "percent_of_heat_capacity_that_carries_half_the_heat": 0.57}, "frequency_below_which_heat_is_carried_cm-1": {"50%": 136, "90%": 245}, "percent_of_heat_by_frequency_cm-1": {"0 to 50": 11, "50 to 100": 20, "100 to 150": 27, "150 to 200": 23, "200 to 250": 9, "250 to 300": 5, "over 300": 5}, "percent_of_heat_by_branch": {"1": 18, "2": 40, "3": 38, "4": 1, "5": 1, "6": 1, "7 to 9": 1}, "modes_that_carry_the_most_heat": [{"branch": 3, "at": "q = (1/19, 0, 0)", "equivalent_wavevectors": 6, "frequency_cm-1": 46, "speed_km_per_s": 6.9, "lifetime_ps": 210, "percent_of_heat": 1.8}, {"branch": 2, "at": "q = (1/19, 0, 0)", "equivalent_wavevectors": 6, "frequency_cm-1": 27, "speed_km_per_s": 4.2, "lifetime_ps": 510, "percent_of_heat": 1.6}, {"branch": 3, "at": "q = (0, 1/19, 1/5)", "equivalent_wavevectors": 6, "frequency_cm-1": 48, "speed_km_per_s": 6.7, "lifetime_ps": 200, "percent_of_heat": 1.3}, {"branch": 3, "at": "q = (1/19, 1/19, 1/5)", "equivalent_wavevectors": 12, "frequency_cm-1": 80, "speed_km_per_s": 6.9, "lifetime_ps": 110, "percent_of_heat": 1.2}, {"branch": 3, "at": "q = (1/19, 0, 1/5)", "equivalent_wavevectors": 6, "frequency_cm-1": 47, "speed_km_per_s": 6.7, "lifetime_ps": 170, "percent_of_heat": 1.1}, {"branch": 3, "at": "q = (1/19, 1/19, 2/5)", "equivalent_wavevectors": 12, "frequency_cm-1": 82, "speed_km_per_s": 6.7, "lifetime_ps": 86, "percent_of_heat": 0.8}, {"branch": 2, "at": "q = (1/19, 0, 1/5)", "equivalent_wavevectors": 6, "frequency_cm-1": 30, "speed_km_per_s": 4.0, "lifetime_ps": 340, "percent_of_heat": 0.8}, {"branch": 2, "at": "q = (0, 1/19, 1/5)", "equivalent_wavevectors": 6, "frequency_cm-1": 28, "speed_km_per_s": 4.0, "lifetime_ps": 310, "percent_of_heat": 0.7}], "heat_capacity_weighted_anharmonic_linewidth_percent_of_frequency": 0.2, "cubic_forces_at_classical_thermal_displacements_percent_of_harmonic": 12, "four_phonon_percent_of_heat_carrying_phonons_scattering": 6, "tunnelling_percent_of_conductivity": 0}, "structure": {"cell": {"a": 3.048, "c": 12.755}, "sites": [["Pd", "3a", 0, 0, 0], ["O", "6c", 0, 0, 0.2573]], "relaxed_in": "r²SCAN+rVV10", "starting_structure": "a calculated one from the Open Quantum Materials Database"}, "ground_state": {"method": "r²SCAN+rVV10", "program": "dft", "energy_above_hull_meV_per_atom": 34, "magnetic_order": "none"}, "notes_on_the_results": {"notes": ["The conductivity would be 11% higher without four-phonon scattering, and 28% lower in the relaxation-time approximation.", "Our own correction for the longest sound waves, which phono3py's mesh samples poorly, gives 4% of the conductivity.", "By the fitted force constants, the lowest optical mode at Γ is 509 cm⁻¹, moving the atoms mostly perpendicular to c, with 100% of its kinetic energy on O; and the lowest mode of the waves that double the cell, at q = (0, 0, 3/2), is 40 cm⁻¹, moving the atoms mostly perpendicular to c, with 78% of its kinetic energy on Pd and 22% on O. A mode can be low because its atoms are heavy, so these shares needn't show which atom is held most loosely.", "A separate calculation of its harmonic spectrum, by frozen waves, found no imaginary mode at its own wavevectors.", "The remaining notes are on the crystal's structure and ground state.", "The crystal's relaxation began in space group C2/m with 3 atoms in the primitive cell, and ended within 0.03 Å of the higher symmetry of space group R-3m.", "The crystal lies 34 meV per atom above another structure of this formula, one built by analogy with a form of PtO₂, in space group Pnnm."]}, "run_times": {"this_property": ["Drawing of randomly displaced supercells: 1 s on 4 vCPUs (AMD EPYC).", "r²SCAN+rVV10 single point, 30 runs: from 5 s (27 atoms, 24 k-points) to 22 s (30 atoms, 48 k-points) on 16 vCPUs (Intel Xeon), summing to 5.7 min.", "r²SCAN+rVV10 single point, 70 runs: from 12 s (18 atoms, 24 k-points) to 31 s (30 atoms, 18 k-points) on 4 vCPUs (Intel Xeon), summing to 26 min.", "r²SCAN DFPT permittivity and Born charges with their ground state (3 atoms, 405 k-points, further k-points of its own for the field's response): 32 s on 4 vCPUs (Intel Xeon).", "phono3py and FourPhonon, phonon Boltzmann transport with three-phonon scattering and randomly sampled four-phonon processes, after a fit of force constants to given forces (3 atoms, 5,415 three-phonon q-points): 3.7 min on 16 vCPUs (Intel Xeon).", "Together these used 4.3 vCPU-hours."]}}